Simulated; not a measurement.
{"step": "Al(MeCp)Cl* → AlCl* + (MeCp)*", "abbreviations": {"MeCp": "methylcyclopentadienyl, C6H7"}, "face": "D0₂₃-ZrAl₃(110)", "about": "Part of a network of reactions for the thermal atomic layer deposition of ZrAl3 on itself. The slab was cut from the crystal at rev-vdW-DF2's lattice (a = 4.007, c = 17.296 Å), and is 8.6 Å thick, with its lowest 57% of atoms held and Al outermost. In rev-vdW-DF2 it had the lowest surface energy of 26 endings of 5 low-index faces that aren't polar, each in its smallest cell, at chemical potentials midway between those of the film's equilibria with its two neighbouring solids. In rev-vdW-DF2's tests of this slab with Cl, CO and an adatom, a finer k-mesh than the energies' moved an energy of adsorption by up to 0.03 eV (1.9%), a wider cell (where the site was the same) by 0.01 eV (0.7%), and more held layers by 0.05 eV (3.6%), where the percentages are of those energies' mean size. The film is taken to be this form of the crystal, though it may grow in another, or be amorphous.", "method": "Plane-wave PAW DFT in our DFT code. rev-vdW-DF2 made the structures and vibrations, from starts that learned potentials proposed, and r²SCAN+rVV10, optB88-vdW and RPBE are single points on those structures. optB88-vdW is close kin to rev-vdW-DF2, so their agreement shows little, and RPBE has no dispersion, so it binds large fragments too weakly. A star marks what is adsorbed. Each fragment is alone in its cell on a clean face, where a film that grows is crowded and rough. Energies are electronic, with no zero-point energy unless they say so. The slab is Al66Zr18, with its lowest 48 atoms held, in a cell of 1.47 nm² by 27.5 Å, with a dipole correction. Its k-mesh is 2×2 shifted for structures and 3×3 shifted for energies, which are extrapolated from a Gaussian smearing of 0.2 eV. Each energy had a search for lower electronic states. rev-vdW-DF2's also tested for a magnet, and the other methods have spin only where it found one. Wavenumbers are with the slab held still, so by the reduced mass the stretch of a bond to one of its atoms is too low, by up to about half where that atom is much the lighter. Reactants and products are each at their lowest found, and apart, from runs that aren't among those timed here. Atoms count as bonded within 1.22 times the sum of their covalent radii plus 0.1 Å, and hollows of different stacking aren't told apart.", "search": "The learned potential PET-MAD began 32 scans, and refined the lowest, which it also tried at 24 other places. Another learned potential climbed from 32 copies of the lowest tops. DFT tried 3 of the lowest paths, and a lower one may exist. Moves between sites and conformers are taken to be faster than the step. One calculator jumped between all these structures, which is the likely cause of any warning on its trajectory's energy.", "known_errors": ["Against 15 barriers of small molecules on Ru, Rh, Ir and NiAl, derived from measurements (three are those of functionals that match molecular beams, one of them RPBE), the mean absolute error was 0.41 eV (46% of the mean size) in rev-vdW-DF2, 0.50 (55%) in r²SCAN+rVV10, 0.35 (39%) in optB88-vdW and 0.16 (18%) in RPBE. On average rev-vdW-DF2 put the 7 from the gas 0.56 eV (77%) too low, the 5 splittings on the surface 0.29 eV (31%) too low and the 3 recombinations 0.28 eV (22%) too high. In rev-vdW-DF2, 29 differences between them of over 0.2 eV (0.87 on average) were 58% off, and 86% had the right sign. So rev-vdW-DF2 missed our pass mark (0.2 eV and 25%, with differences under 50% off and 85% right in sign). RPBE met it. Trends between faces are barely tested. No measured case had a halogen, a precursor or a large ligand, or was on Mo or a silicide.", "In all 26 whole reactions that were checked against tabulated enthalpies (of metal halides, carbonyls and RuO₄), all four methods put the way from the gaseous precursor to the film too far uphill, by a mean 1.6 to 1.9 eV a molecule (47% to 57% of the mean size). Their spread doesn't show this error, and how it's shared among the steps is unknown.", "A random 162 steps were searched again on PET-MAD alone, about three times as hard and from another seed. In rev-vdW-DF2 its top was over 0.1 eV lower (about 14% of a typical barrier) in 24, and that much higher in 11. Only 10 of the lower ones were converged saddles that lead to the products, and those were at most 0.5 eV lower.", "As a test of the program alone, VASP made r²SCAN+rVV10 single points on the same structures for 1099 steps of smaller fragments without spin. Its barriers differed from our DFT code's by a mean 0.004 eV (0.6% of their mean size), and by at most 0.03."], "outcome": "The top is a saddle that was converged on DFT's forces, with a negative curvature along its mode. DFT relaxations from its two sides gave the structures before and after it. Those could stop at 0.05 eV/Å, so either may be a shelf and no true minimum.", "top_above_the_reactants_eV": {"rev-vdW-DF2": 0.44, "r²SCAN+rVV10": 0.46, "optB88-vdW": 0.44, "RPBE": 0.45, "range": "0.02 eV, 4% of their mean size (0.02 eV without RPBE)"}, "reaction_energy_eV": {"rev-vdW-DF2": 0.28, "r²SCAN+rVV10": 0.22, "optB88-vdW": 0.26, "RPBE": 0.06, "range": "0.22 eV, 107% of their mean size (0.06 eV without RPBE)", "signs": "agree"}, "rates": {"about": "By transition-state theory, at kT/h over the highest in free energy of the top and the two sides, with no tunnelling, diffusion or count of equivalent paths. Where two fragments meet, a constant is per site, and is to be multiplied by both coverages. The adsorbate's atoms vibrate harmonically on a rigid slab, with imaginary modes and those under 50 cm⁻¹ raised to that, which understates the entropy of what is loosely bound.", "°C": [200, 300, 400], "forward": {"rev-vdW-DF2_zero_point_change_to_the_top_eV": -0.03, "rev-vdW-DF2_prefactor_over_the_top_at_300_°C_per_s": "3.6e+12", "log10_rate_constant_per_s": {"rev-vdW-DF2": [8.1, 8.9, 9.5], "r²SCAN+rVV10": [7.9, 8.7, 9.3], "optB88-vdW": [8.2, 9.0, 9.5], "RPBE": [8.0, 8.8, 9.4], "range": [0.3, 0.3, 0.2], "range_without_RPBE": [0.3, 0.3, 0.2]}}, "backward": {"rev-vdW-DF2_zero_point_change_to_the_top_eV": -0.01, "rev-vdW-DF2_prefactor_over_the_top_at_300_°C_per_s": "6.2e+11", "log10_rate_constant_per_s": {"rev-vdW-DF2": [10.2, 10.5, 10.7], "r²SCAN+rVV10": [9.3, 9.7, 10.0], "optB88-vdW": [10.0, 10.3, 10.6], "RPBE": [7.7, 8.4, 8.9], "range": [2.5, 2.1, 1.8], "range_without_RPBE": [0.9, 0.8, 0.7]}}}, "in_rev-vdW-DF2": {"apart": {"Al(MeCp)Cl*": "Al to 4 Al and 1 Zr; Cl to 1 Al", "AlCl*": "Al to 5 Al", "(MeCp)*": "C to 1 Al (×2)"}, "along_the_path": {"before": {"eV_against_the_top_on_the_structures_mesh": -0.01, "parting_Al1–C9_Å": 2.22, "bonded": "Al to 2 Al and 1 Zr; C to 1 Al"}, "top": {"eV_against_the_top_on_the_structures_mesh": 0.0, "parting_Al1–C9_Å": 2.51, "bonded": "Al to 3 Al and 1 Zr; C to 1 Al"}, "after": {"eV_against_the_top_on_the_structures_mesh": -0.17, "parting_Al1–C9_Å": 3.68, "bonded": "Al to 3 Al and 1 Zr; C to 1 Al (×2)"}}, "at_the_top": {"bonds_to_the_slab_Å": {"Al1–Zr(s)": [2.71], "Al1–Al(s)": [2.79, 2.84, 3.13], "C13–Al(s)": [2.25]}, "own_bonds_Å": {"C2–C6": 1.49, "C6–C7": 1.41, "Al1–C9": 2.51, "C7–C9": 1.45, "C9–C11": 1.4, "C6–C13": 1.45, "C11–C13": 1.43, "Al1–Cl15": 2.17}, "bader_charge_e": -0.85, "bader_charges_e": {"Al1": 0.75, "C2": 0.02, "C6": -0.1, "C7": -0.25, "C9": -0.24, "C11": -0.05, "C13": -0.4, "Cl15": -0.83}, "work_function_eV": {"clean": 4.21, "with_it": 4.09}, "d_band_centre_of_the_bonded_atoms_when_clean_eV": 1.24, "largest_move_of_a_slab_atom_Å": 0.14, "wavenumbers_cm-1": "46i 41 50 69 76 119 128 145 150 168 203 231 262 330 465 567 584 621 685 709 801 822 851 918 960 989 1006 1016 1068 1194 1208 1319 1353 1359 1386 1418 1429 1455 2914 2963 3007 3067 3087 3099 3130", "structure_Å": "Al1 0.00 0.00 1.20; C2 4.49 -1.66 2.65; H3 5.36 -1.63 1.97; H4 4.88 -1.66 3.68; H5 3.96 -2.61 2.48; C6 3.60 -0.49 2.44; C7 2.21 -0.45 2.67; H8 1.62 -1.31 3.00; C9 1.78 0.94 2.70; H10 0.84 1.32 3.10; C11 2.91 1.73 2.47; H12 2.93 2.82 2.45; C13 4.05 0.88 2.29; H14 5.08 1.18 2.49; Cl15 -1.23 -0.48 2.92; Zr(s) -0.06 -0.39 -1.48; Al(s) 2.41 -0.96 0.06; Al(s) -2.73 0.15 -0.33; Al(s) -0.67 2.27 -0.29; Al(s) 4.40 1.19 0.08"}}, "run_times": ["a search for a fragment's poses with the learned potential PET-MAD (99 atoms): 1,279 s on 16 vCPUs (Intel Xeon).", "a search for a step's saddles with the learned potential PET-MAD (99 atoms): 2,553 s on 16 vCPUs (Intel Xeon).", "rev-vdW-DF2 search for a saddle and its ends in our DFT code, with the learned potential PET-MAD choosing the steps, 2 runs (99 atoms): 309 to 1,237 s each on 16 vCPUs (AMD EPYC, Intel Xeon).", "rev-vdW-DF2 relaxation of a slab in our DFT code (84 atoms): 34 s on 16 vCPUs (Intel Xeon).", "rev-vdW-DF2 single point on a slab in our DFT code, with a search for lower electronic states, 3 runs (84 to 99 atoms): 20 to 430 s each on 16 vCPUs (AMD EPYC, Intel Xeon).", "r²SCAN+rVV10 single point on a slab in our DFT code, with a search for lower electronic states, 2 runs (84 to 99 atoms): 112 to 439 s each on 16 vCPUs (AMD EPYC, Intel Xeon).", "optB88-vdW single point on a slab in our DFT code, with a search for lower electronic states, 2 runs (84 to 99 atoms): 57 to 71 s each on 16 vCPUs (AMD EPYC).", "RPBE single point on a slab in our DFT code, with a search for lower electronic states, 2 runs (84 to 99 atoms): 30 to 39 s each on 16 vCPUs (AMD EPYC).", "searches for saddles and their ends with a learned potential, and not DFT (99 atoms): 27 s on one shared H100.", "rev-vdW-DF2 force constants of an adsorbate by finite differences in our DFT code, 3 runs (99 atoms): 411 to 1,217 s each on 16 vCPUs (AMD EPYC, Intel Xeon)."]}